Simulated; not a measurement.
{"formula": "Ca5Ga6O14", "space_group": "Cmc2_1", "property": "large polarons", "method": {"name": "r²SCAN, by Fröhlich's model and Feynman's solution of it, from the band masses, the Born charges and the vibrations at Γ", "program": "dft", "known_error": "In our tests on six simple semiconductors and halides, the electrons' coupling lay within 20% of the value that follows from measurements in five (listed by Devreese, arXiv:cond-mat/0004497) and was half of it in CuCl (whose measured phonon we took from memory), and holes, edges of d or f bands and compounds of Pb, Bi or Po weren't tested."}, "notes": ["Masses are in electron masses, at the polar phonons' energy from each band edge, and α is the Fröhlich coupling. The model leaves out short-range forces, which can trap a carrier whatever its α.", "Here k is in the reciprocal vectors of the cell that is given.", "The remaining notes are on the crystal's structure and ground state.", "The gap in r²SCAN is typically 20 to 30% too narrow, by our tests."], "structure": {"cell": {"a": 11.49, "b": 11.269, "c": 10.473}, "sites": [["Ca", "4a", 0, 0.0268, 0], ["Ca", "8b", 0.1427, 0.316, 0.0452], ["Ca", "8b", 0.1586, 0.3999, 0.4974], ["Ga", "4a", 0, 0.1997, 0.3049], ["Ga", "4a", 0, 0.4997, 0.2799], ["Ga", "8b", 0.1437, 0.1453, 0.7371], ["Ga", "8b", 0.244, 0.097, 0.2687], ["O", "4a", 0, 0.1129, 0.6723], ["O", "4a", 0, 0.2005, 0.1314], ["O", "4a", 0, 0.3534, 0.3672], ["O", "4a", 0, 0.4884, 0.1082], ["O", "8b", 0.1253, 0.1245, 0.3794], ["O", "8b", 0.1263, 0.4342, 0.8665], ["O", "8b", 0.1608, 0.1494, 0.9096], ["O", "8b", 0.2138, 0.2781, 0.6626], ["O", "8b", 0.2346, 0.028, 0.654]], "relaxed_in": "r²SCAN", "starting_structure": "a calculated one from the Materials Project"}, "values": {"electron_frohlich_coupling": 2.14, "electron_polaron_binding_meV": 126, "electron_polaron_mass_m_e": 0.6, "hole_frohlich_coupling": null, "hole_polaron_binding_meV": null, "hole_polaron_mass_m_e": null, "mean_longitudinal_polar_phonon_meV": 57}, "ground_state": {"method": "r²SCAN", "program": "dft", "energy_above_hull_meV_per_atom": 2, "magnetic_order": "none"}, "notes_on_the_results": {"notes": ["ε∞ is 3.23 and ε₀ is 10.5, and 1/ε∞ − 1/ε₀, as a mean over directions, is 0.213. The longitudinal polar modes that screen most lie between 28 and 91 meV. One mean stands for them only roughly.", "Electrons, at Γ: the conductivity mass is 0.39, and α uses ⟨√m⟩² = 0.40. Summed over the polar modes, α is 2.14, and with a mean phonon of 57 meV the length √(ħ/2mω) is 13.0 Å. The polaron is bound by 126 meV, and its mass is 0.60.", "Holes, at Γ: the conductivity mass is 2.9, and α uses ⟨√m⟩² = 3.9, over 2 bands. Summed over the polar modes, α is 6.70, and with a mean phonon of 57 meV the length √(ħ/2mω) is 4.1 Å. The polaron is bound by 441 meV, and its mass is 82. With the band's anisotropy, the coupling is taken to add to the polaron's mass as α = 7.86 would in a round band. The bands' mixing, which is left out, would make the polaron heavier. By direction and band, the masses run from about 0.56 to 16 or more, so one mass stands for them only roughly. The polaron's binding and mass are unsure, since so strongly coupled a carrier may well trap itself and hop, which a large polaron's model doesn't describe. None of these numbers for the holes counts as a value, since in r²SCAN another valley at a point near k = (0, 0.86, 0), or a flat stretch of the band, lies within 0.05 eV of their edge, and the model leaves that out."]}, "run_times": {"this_property": ["r²SCAN DFPT Γ-point phonons, permittivity and Born charges with their ground state (50 atoms, 16 k-points, further k-points of its own for the field's response): 5.0 min on 16 vCPUs (AMD EPYC).", "r²SCAN single point with band energies, 4 runs (50 atoms, 16 k-points): from 21 s (bands at 8 k-points) to 82 s (bands at 56 k-points) on 16 vCPUs (AMD EPYC), summing to 2.5 min.", "Together these used 2.0 vCPU-hours."]}}